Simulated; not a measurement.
{"formula": "K2PdSe2", "space_group": "Immm", "property": "electric field gradients and quadrupole couplings", "method": {"name": "r²SCAN+rVV10", "program": "dft", "known_error": "In our tests on 74 crystals, 83 quadrupole couplings of various elements lay typically 10% from the measured ones, and within 25% four times in five, though small ones can be far off."}, "notes": ["The gradients are for atoms at rest. Vzz is the tensor's principal value of largest size. A coupling is the size of eQVzz/h, for the isotope's tabulated quadrupole moment Q (Stone, IAEA, INDC(NDS)-0833, 2021)."], "caution": "The crystal's structure or ground state is in some doubt; see the notes after the results.", "values": {"sites": {"K": {"Vzz_1e21_V_per_m2": 1.42, "asymmetry": 0.45, "Vzz_axis": "along a", "isotope": "39K", "quadrupole_coupling_size_MHz": 2.07, "highest_NQR_line_MHz": 1.07}, "Pd": {"Vzz_1e21_V_per_m2": null}, "Se": {"Vzz_1e21_V_per_m2": -20.9, "asymmetry": 0.17}}}, "structure": {"cell": {"a": 3.752, "b": 7.364, "c": 9.572}, "sites": [["K", "4i", 0, 0, 0.3033], ["Pd", "2b", 0, 0.5, 0.5], ["Se", "4g", 0, 0.2227, 0]], "relaxed_in": "r²SCAN+rVV10", "starting_structure": "a calculated one from the Materials Project"}, "ground_state": {"method": "r²SCAN+rVV10", "program": "dft", "energy_above_hull_meV_per_atom": 0, "magnetic_order": "none"}, "notes_on_the_results": {"notes": ["In 10²¹ V/m², Vzz comes out as −3.96 (asymmetry 0.48) at Pd. That isn't given as a value, since it's what is left of large parts that cancel, on which our codes have disagreed.", "The remaining notes are on the crystal's structure and ground state.", "Learned potentials relaxed some other structures of this formula and put them higher, and DFT didn't calculate them, so one may still be lower.", "At its size, the gap in r²SCAN+rVV10 is typically 20 to 40% too narrow, by our tests, and can be under half the real one."]}, "run_times": {"this_property": ["r²SCAN+rVV10 single point with electric field gradients (5 atoms, 288 k-points): 11 s on 4 vCPUs (AMD EPYC)."]}}